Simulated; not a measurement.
{"defect": "N in place of Si", "passivant": "H", "place": "0.8 Å into the amorphous SiO₂ from interface 1, Si(001) under SiO₂", "stack": "SiO₂ on Si(001) (model 2)", "series": ["H beside N on the Si site of Si in a stack of SiO₂ on Si(001) (model 2), by its depth at interface 1, Si(001) under SiO₂"], "model": "The clean cell has 257 atoms and is 12.2 × 12.2 Å in the plane. It repeats 18 Å of Si and 12 Å of amorphous SiO₂, with no vacuum. In the plane the Si has r²SCAN's lattice constant (a = 5.444 Å). The film is one small, fully bonded network of about 2.2 g/cm³, which stands in for the glass. The channel's atoms with one, two and three bonds to O number 5, 4 and 3 at interface 1, and 3, 4 and 5 at interface 2. The cell is one of 48 networks that were annealed by switching bonds under a model of springs, with six H atoms on chosen sorts of site. The learned potential PET-MAD relaxed the lowest, and r²SCAN chose among eight for a low energy, a clean gap, a small field in the channel and a usual density. The cell was aged until 47 anneals and pushes with PET-MAD proposed nothing that r²SCAN put 0.01 eV lower. r²SCAN then relaxed its atoms and its period. A real interface has many local structures, and this is only one.", "method": "Plane-wave PAW DFT in our DFT code, with waves that fade out about a cutoff of 510 eV and end at 561, the one k-point (¼, ¼, ¼) and 0.01 eV of Gaussian smearing. The meta-GGA r²SCAN and the screened hybrid HSE06 each relaxed all the atoms, at a fixed lattice. The learned potential PET-MAD, which knows no charge, relaxed 128 starts of the bare defect and 182 with the passivant, and proposed their forms. Rough neutral single points, and then the relaxed states' orbitals, suggested which charges could be stable with the Fermi level between about -1.6 and 2.7 eV on HSE06's scale below. No charge past ±4 was tried, nor past ±2 in a cell that differs from the clean one only by an O atom or an added H. r²SCAN relaxed the likeliest forms, and any that were built by rule, with the charge +3, +1, 0 or −1 when bare and +2, +1, 0, −1 or −2 with the passivant. In each charge that the bare defect or the passivated one held, it also relaxed any new form among the lowest two that another learned potential found from those forms and 32 or more distortions. For the bare and the passivated defect that search had two rounds, whose starts and forms are counted together, repeats included. The second had more and other distortions, and handed up to twice as many forms to r²SCAN. HSE06 relaxed the lowest of them, and further starts. Each charge's lowest state was then solved again with a free spin and a search for lower electronic states. A charge counts only if it stays at the defect, and its periodic images are removed by this study's own solution of Komsa and Pasquarello's model for layered dielectrics. The single points are only of the charges that HSE06 holds. So small a cell can't show a shallow level. A layer's band edges are calculated apart, in the same functional on a k-mesh, and lined up by the potential at its inner atoms. They are the bulk material's, and lack a thin layer's confinement, though a monolayer's are those of the lone sheet. A crystal's have r²SCAN's shift from spin–orbit coupling, which nothing else has, and a glass's lie in the tails of its bands. No energy has vibrations or temperature.", "known_errors": "Against 10 measured activation energies of H₂'s reaction with dangling bonds and of the H's loss, with zero-point terms, HSE06 was 0.35 eV off on average (16% of their size). That missed our marks, but beat predicting no change between like cases. The others' mean misses were: HISS 0.36 eV (17%), r²SCAN 0.39 eV (18%). At the Si and Ge of a channel, its barriers counted from H₂ in the gas were on average 0.33 eV too low (21%), and its energies to free an H atom 0.48 eV too high (18%). Some of the measured barriers count from H₂ dissolved in the oxide, which could move that first error by 0.1 eV (6%) either way. Those are all in Si, SiGe, SiC or SiO₂, and no other material's, passivant's or step's energy was checked. r²SCAN's anharmonic X–H stretches were on average 2.6% from 12 measured ones, some of them on free surfaces. That failed our check, as it did no better between like cases than predicting no change. Against 10 measured levels of dangling bonds at Si and SiC under SiO₂, HSE06 was 0.58 eV off on average (28% of the gap). That failed our check, as it did no better between like cases than predicting no change. On Si its +1/0 levels were on average 0.31 eV too low (28%), and its 0/−1 levels 0.13 eV too high (12%). On SiC those of a C adatom over a second-layer C, which may not be the measured centre, were 2.01 eV too high (62%). Against 46 measured levels of main-group defects in bulk crystals, placed in the middle of such stacks' channels, HSE06 gave a value for 43, and was 0.13 eV off on average (7% of the gap). That missed our marks, but beat predicting no change between like cases. Against 24 measured levels of transition metals placed likewise, HSE06 was 0.18 eV off on average (13% of the gap). That passed our check. Against 9 measured levels in insulators, which are less surely assigned, HSE06 gave a value for 7, and was 0.54 eV off on average (8% of the insulator's calculated gap), mostly too low. That missed our marks, but beat predicting no change between like cases. Against 36 measured valence offsets at insulators, HSE06 was 0.73 eV off on average (36% of their size), mostly too low. That missed our marks, but beat predicting no change between like cases. HSE06's isotropic hyperfine couplings were a median of 22% from 9 measured ones. That missed our marks, but beat predicting no change between like cases. This stack's HSE06 barrier for holes from Si into amorphous SiO₂, as a mean over its interfaces, is 0.73 eV (16%) under the median of 4 laboratories' measurements. This stack's HSE06 barrier for electrons from the valence edge of Si into amorphous SiO₂, as a mean over its interfaces, is 0.51 eV (12%) under the median of 2 laboratories' measurements. A 4×4 k-mesh moved r²SCAN's formation energies of seven defects by up to 0.03 eV (about 1%) in a stack on Si that is 12 Å wide, and a Si vacancy's by 0.18 eV (about 5%) in one of 11 Å. The search for forms had one round unless the method says two, and it can miss a lower one, above all in a glass. After one round, a harder search put some charge over 0.1 eV lower in r²SCAN in 18 of 70 random defects, by 0.55 eV on average (19% of those formation energies) and up to 1.3. After two, a third round did so in 8 of 50 others, by 0.47 eV on average (23% of those formation energies) and up to 1.0. A state with fewer than two unpaired electrons had our DFT code's light search for lower electronic states, and its standard one lowered none of 180 such states. In 139 defects, VASP's r²SCAN levels on the same structures differed by 0.02 eV on average (0.8% of the first layer's HSE06 gap). In 73 cases drawn at random, a wider search from another seed found a passivated form over 0.1 eV lower in r²SCAN for 21, by up to 3.44 eV (74% of its binding energy). In 69 cases, VASP's r²SCAN binding energy on the same structures differed by 0.03 eV on average (0.5%).", "notes": ["The lone interstitial: In HSE06's charge +1 it brings the new bonds Si45–H258 and Si54–H258. In HSE06's charge −1 it brings the new bond Si54–H258.", "At a level outside the gap of Si, one of the two charges would in time give its carrier to those bands. It stays at the defect here, since this thin cell's gap is wider or its own atoms hold it.", "Bare: In HSE06 these atoms have left their sites in the clean stack, by up to 3.5 Å: in charge +1, 0 and −1, N258, O179 and O255. The energies and levels of such a charge include that rearrangement.", "Bare: In HSE06's charge +1 the defect's rebonding has left Si127 short of a bond, about 6 Å away and 1.2 Å into the Si from interface 1, Si(001) under SiO₂. A carrier on such an atom counts as staying at the defect, but the place given and the model of the images don't follow it there. ", "Bare: The defect may have further levels in its own layer's wider gap, since a charge whose orbital lies in the bands of Si can't be kept on it here.", "Bare: In charge +1 it lies 1.2 Å into the Si from interface 1, Si(001) under SiO₂.", "With the passivant: In HSE06 these atoms have left their sites in the clean stack, by up to 3.5 Å: in charge +2 and +1, N258, Si168, O221 and O255; in charge 0, −1 and −2, N258 and O179. The energies and levels of such a charge include that rearrangement.", "With the passivant: In HSE06's charge +2 and +1 the defect's rebonding has left Si127 short of a bond, about 6 Å away and 1.0 Å into the Si from interface 1, Si(001) under SiO₂. In charge +1 an unpaired electron is centred there. A carrier on such an atom counts as staying at the defect, but the place given and the model of the images don't follow it there. ", "With the passivant: In charge +2 it lies 0.3 Å into the Si from interface 1, Si(001) under SiO₂.", "With the passivant: In charge +1 it lies 0.3 Å into the Si from interface 1, Si(001) under SiO₂.", "With the passivant: In charge 0 it lies 0.5 Å into the Si from interface 1, Si(001) under SiO₂.", "The interstitial H that some binding energies count from isn't at the named place in every charge. In HSE06 its charge −1 lies 8.9 Å into the Si."], "conventions": "Edges, levels and orbitals count from each functional's own valence edge of Si, where that layer comes nearest to the bare defect, though a lone interstitial inside that layer counts from the edge at its own place. A built-in field makes that edge vary with depth, which moves any energy that changes the charge. A binding energy is what it takes to remove the passivant, and a reaction energy is negative where passivation gives energy off. An energy at an edge or at mid-gap has the Fermi level there in Si, and each defect in its lowest held charge. Atoms keep their numbers in the clean stack, added ones follow those, and z runs across the layers. Each near atom is at its periodic image nearest the defect, so a bond may cross the cell's edge. An IAO charge is an atom's charge in our DFT code's intrinsic atomic orbitals.", "band_edges_eV": {"HSE06": {"Si": {"valence": 0.0, "conduction": 1.13}, "amorphous SiO₂": {"valence": -3.77, "conduction": 3.71}}, "HISS": {"Si": {"valence": 0.0, "conduction": 1.41}, "amorphous SiO₂": {"valence": -4.25, "conduction": 4.3}}, "TASK": {"Si": {"valence": 0.0, "conduction": 1.0}, "amorphous SiO₂": {"valence": -3.49, "conduction": 5.01}}, "r²SCAN": {"Si": {"valence": 0.0, "conduction": 0.76}, "amorphous SiO₂": {"valence": -3.16, "conduction": 3.2}}, "G₀W₀ from HSE06, in the bulk crystal, on HSE06's scale, with no like correction to the defect's levels": {"known_error": "G₀W₀'s edges aren't shown to be better than the hybrids'. It has no vertex terms or vibrations, its gap of Si is 1.41 eV, or 26% over the 1.12 measured at room temperature, and a start from r²SCAN made seven crystals' gaps 6 to 15% narrower.", "Si": {"valence": -0.55, "conduction": 0.86}}}, "binding_energy_eV": {"against a free H atom": {"with both in charge +1": {"HSE06": 2.16, "HISS": 2.38, "r²SCAN": 2.19}, "with both in charge 0": {"HSE06": 5.07, "HISS": 5.25, "r²SCAN": 4.86}, "with both in charge −1": {"HSE06": 1.22, "HISS": 1.33, "r²SCAN": 1.32}, "at the valence edge": {"HSE06": 3.33, "HISS": 3.21, "r²SCAN": 3.5}, "at mid-gap": {"HSE06": 3.89, "HISS": 3.92, "r²SCAN": 3.88}, "at the conduction edge": {"HSE06": 4.04, "HISS": 4.09, "r²SCAN": 4.04}}, "against interstitial H, as found at one place 7.0 Å into the Si": {"at the valence edge, where HSE06 gives that the charge +1": {"HSE06": 1.9, "r²SCAN": 2.2}, "at mid-gap, where HSE06 gives that the charge +1": {"HSE06": 3.03, "r²SCAN": 2.96}, "at the conduction edge, where HSE06 gives that the charge −1": {"HSE06": 3.02, "r²SCAN": 3.07}}}, "reaction_energy_at_mid-gap_eV": {"exchanging atoms with H₂ molecules": {"HSE06": -1.62, "HISS": -1.65, "r²SCAN": -1.55}}, "effect on the gap of Si": {"bare, it has a deep level in the gap; with the passivant, it is neutral across the gap": ["HSE06", "HISS", "TASK", "r²SCAN"]}, "lowest_held_charges_as_the_Fermi_level_rises_through_that_gap": {"bare": {"HSE06": ["+1", "−1"], "HISS": ["+1", "−1"], "TASK": ["+1", "−1"], "r²SCAN": ["+1", "−1"]}, "passivated": {"HSE06": ["0"], "HISS": ["0"], "TASK": ["0"], "r²SCAN": ["0"]}}, "charge_transition_levels_eV": {"bare": {"+1/0, which are never the lowest together in HSE06": {"HSE06": 1.74, "HISS": 2.04, "TASK": 1.15, "r²SCAN": 1.35}, "+1/−1": {"HSE06": 0.92, "HISS": 1.14, "TASK": 0.51, "r²SCAN": 0.65}, "0/−1, which are never the lowest together in HSE06": {"HSE06": 0.1, "HISS": 0.24, "TASK": -0.13, "r²SCAN": -0.06}}, "passivated": {"+2/+1, which are never the lowest together in HSE06": {"HSE06": 0.08, "HISS": 0.18, "TASK": -0.17, "r²SCAN": -0.15}, "+2/0": {"HSE06": -0.54, "HISS": -0.33, "TASK": -0.97, "r²SCAN": -0.73}, "+1/0, which are never the lowest together in HSE06": {"HSE06": -1.17, "HISS": -0.84, "TASK": -1.77, "r²SCAN": -1.31}, "0/−1, which are never the lowest together in HSE06": {"HSE06": 3.94, "HISS": 4.16, "TASK": 3.84, "r²SCAN": 3.48}, "0/−2": {"HSE06": 2.56, "HISS": 2.86, "TASK": 2.38, "r²SCAN": 2.2}, "−1/−2, which are never the lowest together in HSE06": {"HSE06": 1.18, "HISS": 1.56, "TASK": 0.92, "r²SCAN": 0.92}}}, "agreement_of_the_functionals": {"spread_of_the_binding_energy_at_mid-gap": "0.04 eV, or 1% of HSE06's binding energy", "all_give_the_reaction_with_the_elements_one_sign": true}, "bare_at_mid-gap_in_HSE06": [{"charge": "+1", "net_spin_moment_mu_B": 0, "atoms": [{"atom": "N258", "bonds_angstrom": {"Si155": 1.727, "Si168": 1.747, "Si118": 1.762}, "bond_angles_degrees": [114.5, 119.0, 124.0], "iao_charge": -1.08}, {"atom": "Si108", "bonds_angstrom": {"O255": 1.663, "Si97": 2.316, "Si117": 2.348, "Si99": 2.444}, "bond_angles_degrees": [99.5, 100.6, 107.3, 109.1, 119.5, 121.4], "iao_charge": 0.55, "iao_charge_in_the_clean_stack": -0.01}, {"atom": "Si118", "bonds_angstrom": {"O255": 1.642, "N258": 1.762, "Si106": 2.309, "Si166": 2.414}, "bond_angles_degrees": [98.9, 99.7, 108.0, 108.6, 119.3, 121.7], "iao_charge": 0.92, "iao_charge_in_the_clean_stack": -0.13}, {"atom": "Si155", "bonds_angstrom": {"O209": 1.616, "O221": 1.655, "N258": 1.727, "Si113": 2.324}, "bond_angles_degrees": [101.3, 105.0, 107.8, 112.2, 113.1, 117.4], "iao_charge": 1.38, "iao_charge_in_the_clean_stack": 1.08}, {"atom": "Si127", "bonds_angstrom": {"O254": 1.601, "Si111": 2.343, "Si116": 2.399}, "bond_angles_degrees": [117.6, 120.0, 120.8], "iao_charge": 0.86, "iao_charge_in_the_clean_stack": 0.61}, {"atom": "Si168", "bonds_angstrom": {"O179": 1.643, "N258": 1.747, "Si115": 2.379, "Si114": 2.575}, "bond_angles_degrees": [101.8, 103.8, 105.4, 106.8, 115.9, 121.3], "iao_charge": 0.95, "iao_charge_in_the_clean_stack": -0.21}, {"atom": "O255", "bonds_angstrom": {"Si118": 1.642, "Si108": 1.663}, "bond_angles_degrees": [136.3], "iao_charge": -0.9, "iao_charge_in_the_clean_stack": -0.91}], "new_bonds_angstrom": {"Si108–O255": 1.66, "Si118–O255": 1.64, "Si118–N258": 1.76, "Si155–O221": 1.66, "Si155–N258": 1.73, "Si168–O179": 1.64, "Si168–N258": 1.75}, "broken_bonds_angstrom": {"Si108–Si118": 3.07, "Si118–Si155": 3.01, "Si127–Si168": 4.49, "Si155–O255": 3.13}, "largest_move_of_a_host_atom_angstrom": {"within 5 Å": 3.45, "beyond": 0.88}, "included_correction_for_periodic_images_eV": 0.06}], "passivated_in_HSE06": [{"charge": "+2", "net_spin_moment_mu_B": 0, "atoms": [{"atom": "N258", "bonds_angstrom": {"Si155": 1.709, "Si168": 1.733, "Si118": 1.761}, "bond_angles_degrees": [93.5, 121.7, 140.0], "iao_charge": -1.1}, {"atom": "H259", "bonds_angstrom": {"Si131": 1.49}, "iao_charge": -0.12}, {"atom": "Si108", "bonds_angstrom": {"O255": 1.801, "Si97": 2.317, "Si117": 2.344, "Si99": 2.485}, "bond_angles_degrees": [100.2, 100.8, 106.4, 107.9, 120.9, 121.6], "iao_charge": 0.43, "iao_charge_in_the_clean_stack": -0.01}, {"atom": "Si118", "bonds_angstrom": {"O255": 1.756, "N258": 1.761, "Si106": 2.292, "Si166": 2.371}, "bond_angles_degrees": [88.1, 100.4, 101.8, 109.3, 118.3, 130.7], "iao_charge": 0.81, "iao_charge_in_the_clean_stack": -0.13}, {"atom": "Si114", "bonds_angstrom": {"O221": 1.657, "Si128": 2.307, "Si104": 2.327, "Si102": 2.35}, "bond_angles_degrees": [103.0, 109.3, 109.5, 110.3, 110.4, 114.1], "iao_charge": 0.52, "iao_charge_in_the_clean_stack": -0.07}, {"atom": "Si168", "bonds_angstrom": {"O179": 1.626, "O221": 1.634, "N258": 1.733, "Si115": 2.375}, "bond_angles_degrees": [100.2, 100.2, 107.3, 109.3, 113.0, 126.6], "iao_charge": 1.36, "iao_charge_in_the_clean_stack": -0.21}, {"atom": "Si127", "bonds_angstrom": {"O254": 1.593, "Si111": 2.343, "Si116": 2.391}, "bond_angles_degrees": [118.1, 118.2, 123.1], "iao_charge": 0.89, "iao_charge_in_the_clean_stack": 0.61}, {"atom": "Si131", "bonds_angstrom": {"H259": 1.49, "O191": 1.617, "Si128": 2.333, "Si123": 2.399}, "bond_angles_degrees": [103.4, 104.6, 108.4, 109.1, 111.6, 119.7], "iao_charge": 0.69, "iao_charge_in_the_clean_stack": 1.05}], "new_bonds_angstrom": {"Si108–O255": 1.8, "Si114–O221": 1.66, "Si118–O255": 1.76, "Si118–N258": 1.76, "Si131–H259": 1.49, "Si155–N258": 1.71, "Si168–O179": 1.63, "Si168–O221": 1.63, "Si168–N258": 1.73}, "broken_bonds_angstrom": {"Si108–Si118": 3.11, "Si114–Si168": 3.21, "Si127–Si168": 4.58, "Si131–O221": 3.71}, "largest_move_of_a_host_atom_angstrom": {"within 5 Å": 3.24, "beyond": 0.69}, "included_correction_for_periodic_images_eV": 0.2}, {"charge": "+1", "net_spin_moment_mu_B": 1, "atoms": [{"atom": "N258", "bonds_angstrom": {"Si155": 1.711, "Si168": 1.738, "Si118": 1.758}, "bond_angles_degrees": [93.5, 121.7, 139.3], "iao_charge": -1.1}, {"atom": "H259", "bonds_angstrom": {"Si131": 1.49}, "iao_charge": -0.12}, {"atom": "Si127", "bonds_angstrom": {"O254": 1.641, "Si111": 2.361, "Si116": 2.399}, "bond_angles_degrees": [110.3, 113.3, 118.8], "iao_charge": 0.55, "iao_charge_in_the_clean_stack": 0.61}, {"atom": "Si108", "bonds_angstrom": {"O255": 1.799, "Si97": 2.319, "Si117": 2.343, "Si99": 2.487}, "bond_angles_degrees": [100.2, 100.7, 106.8, 107.9, 120.6, 121.5], "iao_charge": 0.43, "iao_charge_in_the_clean_stack": -0.01}, {"atom": "Si118", "bonds_angstrom": {"O255": 1.755, "N258": 1.758, "Si106": 2.293, "Si166": 2.37}, "bond_angles_degrees": [88.3, 100.5, 101.9, 109.2, 118.1, 130.6], "iao_charge": 0.81, "iao_charge_in_the_clean_stack": -0.13}, {"atom": "Si114", "bonds_angstrom": {"O221": 1.654, "Si128": 2.309, "Si104": 2.327, "Si102": 2.35}, "bond_angles_degrees": [102.0, 109.0, 109.2, 109.8, 111.0, 115.6], "iao_charge": 0.52, "iao_charge_in_the_clean_stack": -0.07}, {"atom": "Si168", "bonds_angstrom": {"O221": 1.628, "O179": 1.629, "N258": 1.738, "Si115": 2.379}, "bond_angles_degrees": [100.4, 100.6, 107.9, 109.0, 112.0, 126.4], "iao_charge": 1.36, "iao_charge_in_the_clean_stack": -0.21}, {"atom": "Si131", "bonds_angstrom": {"H259": 1.49, "O191": 1.623, "Si128": 2.319, "Si123": 2.392}, "bond_angles_degrees": [103.5, 104.9, 108.2, 109.5, 111.9, 118.7], "iao_charge": 0.67, "iao_charge_in_the_clean_stack": 1.05}], "new_bonds_angstrom": {"Si108–O255": 1.8, "Si114–O221": 1.65, "Si118–O255": 1.76, "Si118–N258": 1.76, "Si131–H259": 1.49, "Si155–N258": 1.71, "Si168–O179": 1.63, "Si168–O221": 1.63, "Si168–N258": 1.74}, "broken_bonds_angstrom": {"Si108–Si118": 3.11, "Si114–Si168": 3.22, "Si127–Si168": 4.91, "Si131–O221": 3.66}, "largest_move_of_a_host_atom_angstrom": {"within 5 Å": 3.25, "beyond": 1.04}, "hirshfeld_spins": {"Si127": 0.52}, "hyperfine_couplings_MHz": [{"atom": "Si127", "isotope": "Si-29", "isotropic": -427.4, "principal_values": [-552.8, -366.7, -362.8]}, {"atom": "Si105", "isotope": "Si-29", "isotropic": -42.2, "principal_values": [-52.5, -37.7, -36.5]}, {"atom": "Si116", "isotope": "Si-29", "isotropic": -40.5, "principal_values": [-50.0, -37.8, -33.9]}, {"atom": "Si102", "isotope": "Si-29", "isotropic": -36.0, "principal_values": [-45.2, -32.1, -30.8]}], "localised_orbitals": [{"eV": -0.31, "spin": "up", "filling": 1.0, "share_on_the_near_atoms": 0.68, "largest_shares": {"Si127": 0.37, "Si116": 0.07, "Si111": 0.07, "H132": 0.06}}], "included_correction_for_periodic_images_eV": 0.04}, {"charge": "0", "net_spin_moment_mu_B": 0, "atoms": [{"atom": "N258", "bonds_angstrom": {"Si168": 1.755, "Si114": 1.809, "Si127": 1.813}, "bond_angles_degrees": [118.2, 118.4, 123.2], "iao_charge": -1.05}, {"atom": "H259", "bonds_angstrom": {"O221": 0.962}, "iao_charge": 0.39}, {"atom": "Si114", "bonds_angstrom": {"N258": 1.809, "Si102": 2.305, "Si128": 2.324, "Si104": 2.42}, "bond_angles_degrees": [100.9, 103.6, 106.5, 107.6, 109.8, 127.2], "iao_charge": 0.37, "iao_charge_in_the_clean_stack": -0.07}, {"atom": "Si168", "bonds_angstrom": {"O179": 1.623, "O255": 1.659, "N258": 1.755, "Si115": 2.384}, "bond_angles_degrees": [99.4, 101.6, 109.9, 110.0, 112.8, 123.0], "iao_charge": 1.33, "iao_charge_in_the_clean_stack": -0.21}, {"atom": "Si127", "bonds_angstrom": {"O254": 1.635, "N258": 1.813, "Si111": 2.401, "Si116": 2.515}, "bond_angles_degrees": [105.1, 106.8, 107.9, 111.6, 111.7, 113.6], "iao_charge": 0.95, "iao_charge_in_the_clean_stack": 0.61}], "new_bonds_angstrom": {"Si114–N258": 1.81, "Si127–N258": 1.81, "Si168–O179": 1.62, "Si168–O255": 1.66, "Si168–N258": 1.76, "O221–H259": 0.96}, "broken_bonds_angstrom": {"Si114–Si168": 3.06, "Si127–Si168": 3.14}, "largest_move_of_a_host_atom_angstrom": {"within 5 Å": 1.19, "beyond": 0.83}, "included_correction_for_periodic_images_eV": 0.0, "near_atoms_angstrom": {"Si168": [1.44, 0.62, -0.36], "H259": [0.01, -1.36, 1.01], "N258": [-0.01, 1.36, -1.01], "O255": [1.31, -1.03, -0.41], "O179": [1.62, 0.89, 1.23], "O221": [-0.82, -1.47, 1.49], "Si114": [-1.08, 0.37, -2.08], "Si131": [-2.17, -1.87, 0.66], "Si128": [-2.96, -0.31, -0.88], "Si127": [-0.42, 3.11, -0.78], "Si155": [1.84, -2.55, -0.85], "O254": [-0.65, 3.37, 0.82], "Si104": [-0.47, -1.6, -3.34], "Si115": [3.02, 1.36, -1.99], "O209": [2.16, -3.47, 0.47], "O191": [-3.32, -1.97, 1.81], "Si123": [-1.81, -3.88, -0.61], "Si102": [-1.77, 1.95, -3.61], "Si111": [-2.43, 3.53, -2.03], "Si105": [2.02, 3.09, -3.29], "Si116": [1.29, 4.69, -1.74]}}, {"charge": "−1", "net_spin_moment_mu_B": 1, "atoms": [{"atom": "N258", "bonds_angstrom": {"Si115": 1.672, "Si168": 1.746}, "bond_angles_degrees": [135.0], "iao_charge": -0.79}, {"atom": "H259", "bonds_angstrom": {"Si9": 1.455}, "iao_charge": -0.17}, {"atom": "Si9", "bonds_angstrom": {"H259": 1.455, "O234": 1.623, "O243": 1.641, "O246": 1.653}, "bond_angles_degrees": [105.3, 107.7, 108.4, 108.9, 112.3, 114.5], "iao_charge": 1.58, "iao_charge_in_the_clean_stack": 1.84}, {"atom": "O179", "bonds_angstrom": {"Si127": 1.601, "Si168": 1.771}, "bond_angles_degrees": [160.1], "iao_charge": -0.9, "iao_charge_in_the_clean_stack": -0.92}, {"atom": "Si115", "bonds_angstrom": {"O256": 1.665, "N258": 1.672, "Si106": 2.372, "Si105": 2.375}, "bond_angles_degrees": [107.8, 108.4, 108.6, 108.7, 110.7, 112.5], "iao_charge": 0.96, "iao_charge_in_the_clean_stack": 0.58}, {"atom": "Si168", "bonds_angstrom": {"O221": 1.717, "O255": 1.738, "N258": 1.746, "O179": 1.771, "Si114": 2.339}, "iao_charge": 1.4, "iao_charge_in_the_clean_stack": -0.21}, {"atom": "Si127", "bonds_angstrom": {"O179": 1.601, "O254": 1.643, "Si111": 2.412, "Si116": 2.49}, "bond_angles_degrees": [104.4, 104.6, 105.3, 109.3, 116.5, 117.2], "iao_charge": 1.11, "iao_charge_in_the_clean_stack": 0.61}], "new_bonds_angstrom": {"Si9–H259": 1.45, "Si115–N258": 1.67, "Si127–O179": 1.6, "Si168–O179": 1.77, "Si168–O221": 1.72, "Si168–O255": 1.74, "Si168–N258": 1.75}, "broken_bonds_angstrom": {"Si9–O179": 3.59, "Si115–Si168": 3.16, "Si127–Si168": 3.32}, "largest_move_of_a_host_atom_angstrom": {"within 5 Å": 3.35, "beyond": 0.93}, "hirshfeld_spins": {"N258": 0.65}, "hyperfine_couplings_MHz": [{"atom": "N258", "isotope": "N-14", "isotropic": 25.6, "principal_values": [-11.4, -9.6, 97.7]}, {"atom": "Si106", "isotope": "Si-29", "isotropic": -62.1, "principal_values": [-78.1, -54.3, -53.9]}, {"atom": "Si105", "isotope": "Si-29", "isotropic": -62.0, "principal_values": [-77.3, -54.8, -54.1]}, {"atom": "Si115", "isotope": "Si-29", "isotropic": 53.9, "principal_values": [49.1, 51.5, 61.2]}], "localised_orbitals": [{"eV": 1.82, "spin": "down", "filling": 0.0, "share_on_the_near_atoms": 0.36, "largest_shares": {"N258": 0.23}}], "included_correction_for_periodic_images_eV": 0.08}, {"charge": "−2", "net_spin_moment_mu_B": 0, "atoms": [{"atom": "N258", "bonds_angstrom": {"Si115": 1.623, "Si168": 1.698}, "bond_angles_degrees": [127.9], "iao_charge": -1.13}, {"atom": "H259", "bonds_angstrom": {"Si9": 1.452}, "iao_charge": -0.16}, {"atom": "Si9", "bonds_angstrom": {"H259": 1.452, "O234": 1.615, "O243": 1.645, "O246": 1.662}, "bond_angles_degrees": [104.3, 106.7, 108.2, 109.2, 113.6, 114.9], "iao_charge": 1.58, "iao_charge_in_the_clean_stack": 1.84}, {"atom": "O179", "bonds_angstrom": {"Si127": 1.598, "Si168": 1.822}, "bond_angles_degrees": [140.3], "iao_charge": -0.92, "iao_charge_in_the_clean_stack": -0.92}, {"atom": "Si115", "bonds_angstrom": {"N258": 1.623, "O256": 1.685, "Si105": 2.379, "Si106": 2.412}, "bond_angles_degrees": [103.5, 104.6, 105.6, 105.9, 116.0, 119.8], "iao_charge": 1.01, "iao_charge_in_the_clean_stack": 0.58}, {"atom": "Si168", "bonds_angstrom": {"N258": 1.698, "O221": 1.742, "O255": 1.765, "O179": 1.822, "Si114": 2.356}, "iao_charge": 1.38, "iao_charge_in_the_clean_stack": -0.21}, {"atom": "Si127", "bonds_angstrom": {"O179": 1.598, "O254": 1.653, "Si111": 2.409, "Si116": 2.505}, "bond_angles_degrees": [98.4, 103.7, 105.1, 105.6, 119.4, 125.9], "iao_charge": 1.11, "iao_charge_in_the_clean_stack": 0.61}], "new_bonds_angstrom": {"Si9–H259": 1.45, "Si115–N258": 1.62, "Si127–O179": 1.6, "Si168–O179": 1.82, "Si168–O221": 1.74, "Si168–O255": 1.77, "Si168–N258": 1.7}, "broken_bonds_angstrom": {"Si9–O179": 3.81, "Si115–Si168": 2.98, "Si127–Si168": 3.22}, "largest_move_of_a_host_atom_angstrom": {"within 5 Å": 3.47, "beyond": 1.04}, "localised_orbitals": [{"eV": 0.8, "spin": "both", "filling": 1.0, "share_on_the_near_atoms": 0.76, "largest_shares": {"N258": 0.39, "Si105": 0.1, "Si106": 0.08, "Si115": 0.06}}], "included_correction_for_periodic_images_eV": 0.24}], "hydrogen's_vibrations_in_r²SCAN": {"charge": "0", "stretches_with_only_that_bond's_atoms_moving_per_cm": [{"bond": "O221–H259", "length_angstrom": 0.965, "with_H": {"harmonic": 3719, "anharmonic_fundamental": 3510}, "with_D": {"harmonic": 2707, "anharmonic_fundamental": 2596}}], "harmonic_modes_of_its_H_with_all_other_atoms_held_per_cm": [503, 824, 3611], "their_zero_point_energy_eV": {"H": 0.306, "D": 0.217}}, "higher_forms_with_the_passivant": {"charge +2": {"r²SCAN": [{"eV_higher": 0.82, "net_spin_moment_mu_B": 0, "new_bonds_angstrom": {"Si108–O255": 1.67, "Si118–O255": 1.65, "Si118–N258": 1.78, "Si155–O221": 1.82, "Si155–N258": 1.71, "Si168–O179": 1.69, "Si168–N258": 1.76, "O221–H259": 0.99}, "broken_bonds_angstrom": {"Si108–Si118": 3.06, "Si118–Si155": 2.95, "Si127–Si168": 4.47, "Si155–O255": 2.98}}, {"eV_higher": 0.92, "net_spin_moment_mu_B": 0, "new_bonds_angstrom": {"Si108–O255": 1.67, "Si118–O255": 1.64, "Si118–N258": 1.78, "Si155–O221": 1.69, "Si155–N258": 1.73, "Si168–O179": 1.88, "Si168–N258": 1.74, "O179–H259": 0.99}, "broken_bonds_angstrom": {"Si108–Si118": 3.06, "Si118–Si155": 3.02, "Si127–Si168": 4.51, "Si155–O255": 3.1}}, {"eV_higher": 1.05, "net_spin_moment_mu_B": 0, "new_bonds_angstrom": {"Si108–O255": 1.84, "Si118–O255": 1.77, "Si118–N258": 1.75, "Si155–O221": 1.65, "Si155–N258": 1.73, "Si168–O179": 1.64, "Si168–N258": 1.77, "O255–H259": 0.99}, "broken_bonds_angstrom": {"Si108–Si118": 3.3, "Si118–Si155": 3.04, "Si127–Si168": 4.47, "Si155–O255": 3.11}}, {"eV_higher": 1.1, "net_spin_moment_mu_B": 0, "new_bonds_angstrom": {"Si108–O255": 1.68, "Si118–O255": 1.65, "Si118–N258": 1.79, "Si155–O221": 1.64, "Si155–N258": 1.71, "Si168–O179": 1.65, "Si168–N258": 1.77, "O209–H259": 0.99}, "broken_bonds_angstrom": {"Si108–Si118": 3.06, "Si118–Si155": 3.03, "Si127–Si168": 4.48, "Si155–O255": 3.12}}]}, "charge 0": {"r²SCAN": [{"eV_higher": 2.04, "net_spin_moment_mu_B": 0, "new_bonds_angstrom": {"Si108–O255": 1.8, "Si114–O221": 1.66, "Si118–O255": 1.76, "Si118–N258": 1.76, "Si131–H259": 1.49, "Si155–N258": 1.72, "Si168–O179": 1.63, "Si168–O221": 1.63, "Si168–N258": 1.74}, "broken_bonds_angstrom": {"Si108–Si118": 3.13, "Si114–Si168": 3.23, "Si127–Si168": 5.17, "Si131–O221": 3.65}}, {"eV_higher": 2.46, "net_spin_moment_mu_B": 0, "new_bonds_angstrom": {"Si9–N258": 1.66, "Si115–O179": 1.71, "Si118–O255": 1.72, "Si155–O221": 1.65, "Si168–O179": 1.84, "Si168–N258": 1.63, "O179–H259": 1.0}, "broken_bonds_angstrom": {"Si9–O179": 3.46, "Si115–Si168": 3.32, "Si118–Si155": 3.08}}, {"eV_higher": 3.74, "net_spin_moment_mu_B": 0, "new_bonds_angstrom": {"Si9–H259": 1.46, "Si115–N258": 1.78, "Si127–O179": 1.65, "Si168–O179": 1.63, "Si168–O221": 1.66, "Si168–N258": 1.74, "O255–N258": 1.45}, "broken_bonds_angstrom": {"Si9–O179": 3.41, "Si115–Si168": 3.17, "Si127–Si168": 3.21}}, {"eV_higher": 4.02, "net_spin_moment_mu_B": 0, "new_bonds_angstrom": {"Si9–H259": 1.46, "Si115–N258": 1.83, "Si127–O179": 1.67, "Si168–O221": 1.66, "Si168–O255": 1.62, "Si168–N258": 1.76, "O179–N258": 1.49}, "broken_bonds_angstrom": {"Si9–O179": 4.12, "Si115–Si168": 3.12, "Si127–Si168": 3.92}}, {"eV_higher": 4.07, "net_spin_moment_mu_B": 0, "new_bonds_angstrom": {"Si9–H259": 1.45, "Si115–N258": 1.79, "Si127–O179": 1.64, "Si168–O179": 1.65, "Si168–O221": 1.67, "Si168–N258": 1.75, "O255–N258": 1.54}, "broken_bonds_angstrom": {"Si9–O179": 3.37, "Si115–Si168": 3.18, "Si127–Si168": 3.21}}, {"eV_higher": 5.13, "net_spin_moment_mu_B": 0, "new_bonds_angstrom": {"Si127–N258": 1.84, "Si168–O255": 1.69, "Si168–N258": 1.75, "O179–N258": 1.51, "O221–H259": 0.97}, "broken_bonds_angstrom": {"Si127–Si168": 3.22}}, {"eV_higher": 5.25, "net_spin_moment_mu_B": 0, "new_bonds_angstrom": {"Si127–N258": 1.82, "Si168–O255": 1.66, "Si168–N258": 1.77, "O179–N258": 1.47, "O221–H259": 0.97}, "broken_bonds_angstrom": {"Si127–Si168": 3.23}}, {"eV_higher": 5.74, "net_spin_moment_mu_B": 0, "new_bonds_angstrom": {"Si9–H259": 1.44, "Si115–N258": 1.63, "Si127–O179": 1.64, "Si168–O221": 1.68, "Si168–O255": 1.62, "Si168–N258": 1.69}, "broken_bonds_angstrom": {"Si9–O246": 3.18, "Si115–Si168": 3.11, "Si127–Si168": 4.12}}]}, "charge −1": {"r²SCAN": [{"eV_higher": 0.89, "net_spin_moment_mu_B": 1, "new_bonds_angstrom": {"Si127–N258": 1.67, "Si168–O255": 1.66, "Si168–N258": 1.66, "O179–H259": 1.02}, "broken_bonds_angstrom": {"Si127–Si168": 3.23}}, {"eV_higher": 1.9, "net_spin_moment_mu_B": 1, "new_bonds_angstrom": {"Si9–H259": 1.44, "Si115–N258": 1.67, "Si127–O179": 1.65, "Si168–O221": 1.68, "Si168–O255": 1.61, "Si168–N258": 1.71}, "broken_bonds_angstrom": {"Si9–O246": 3.15, "Si115–Si168": 3.13, "Si127–Si168": 4.09}}]}, "charge −2": {"r²SCAN": [{"eV_higher": 0.54, "net_spin_moment_mu_B": 0, "new_bonds_angstrom": {"Si127–N258": 1.65, "Si168–O255": 1.69, "Si168–N258": 1.67, "O179–H259": 1.01}, "broken_bonds_angstrom": {"Si127–Si168": 3.14}}, {"eV_higher": 1.11, "net_spin_moment_mu_B": 0, "new_bonds_angstrom": {"Si9–N258": 1.99, "Si9–H259": 1.46, "Si115–N258": 1.69, "Si127–O179": 1.62, "Si168–O221": 1.66, "Si168–O255": 1.61, "Si168–N258": 1.69}, "broken_bonds_angstrom": {"Si9–O246": 3.52, "Si115–Si168": 2.9, "Si127–Si168": 4.32}}]}}, "run_times": ["r²SCAN relaxation in our DFT code, 29 runs (257 to 258 atoms): 65 to 490 s each on 16 vCPUs (AMD EPYC).", "search of the defect's forms with the learned potential PET-MAD, 6 runs (257 to 258 atoms): 248 to 1,820 s each on 16 vCPUs (AMD EPYC, Intel Xeon).", "r²SCAN single point with a search for lower states in our DFT code, 4 runs (257 to 258 atoms): 109 to 141 s each on 16 vCPUs (AMD EPYC).", "r²SCAN rough single points on the proposed forms in our DFT code, 15 runs (257 to 258 atoms): 32 to 302 s each on 16 vCPUs (AMD EPYC, AMD EPYC 9755, Intel Xeon, Intel Xeon 6975P-C).", "r²SCAN relaxation in our DFT code, 64 runs (257 to 258 atoms): 12 to 36 s each on one H100.", "relaxations with a learned potential, and not DFT, 19 runs (257 to 258 atoms): 4 to 14 s each on one shared H100.", "r²SCAN single point with a search for lower states in our DFT code, 10 runs (257 to 258 atoms): 12 to 15 s each on one H100.", "HSE06 relaxation in our DFT code, 4 runs (257 to 258 atoms): 16 to 23 s each on one H200.", "HSE06 single point with a search for lower states in our DFT code, 4 runs (257 to 258 atoms): 32 to 42 s each on one H200.", "HSE06 relaxation in our DFT code, 9 runs (257 to 258 atoms): 17 to 38 s each on one H100.", "HSE06 single point with a search for lower states in our DFT code, 8 runs (257 to 258 atoms): 35 to 40 s each on one H100.", "HISS single point with a search for lower states in our DFT code, 8 runs (257 to 258 atoms): 49 to 55 s each on one H100.", "HISS single point with a search for lower states in our DFT code (257 atoms): 46 s on one H200.", "TASK single point with a search for lower states in our DFT code, 8 runs (257 to 258 atoms): 12 to 14 s each on one H100.", "TASK single point with a search for lower states in our DFT code (257 atoms): 122 s on 16 vCPUs (AMD EPYC).", "r²SCAN displacements of hydrogen in our DFT code (258 atoms): 697 s on 16 vCPUs (AMD EPYC 9755)."]}